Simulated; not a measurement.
{"formula": "BaCuFeF7", "space_group": "Cc", "property": "phonon spectrum", "method": {"name": "harmonic phonons by finite displacements in r²SCAN+U", "program": "The DFT code for the forces and phonopy 4.13 for the interpolation, with our own scripts for the force constants and sums", "known_error": "In our tests of r²SCAN on magnetic insulators, mostly with a U, the highest optical frequency at Γ, without any longitudinal shift, was typically 1% from the measured one and at worst 35% (17 crystals), and the entropy, which lacks the spins' part, up to 22% too low (4)."}, "notes": ["The force constants are from frozen waves at 6 distinct wavevectors, on a superlattice that is at least 11 Å across.", "The LO–TO splitting is from Born charges and ε∞ found by perturbation theory with PBEsol+U, on the crystal as relaxed in PBEsol+U, with a U of 7 eV on Cu and 3.5 eV on Fe, so the longitudinal modes and the highest frequency are less sure than the rest.", "The optical frequencies at Γ are without the shift of the longitudinal modes.", "The sums over the modes are given whether or not the crystal survives to each temperature, and leave out anharmonicity, thermal expansion and the spins' part.", "An instability between the calculated wavevectors could be missed, as could a weak one to a uniform strain.", "The Debye temperature is that of a Debye spectrum with the same mean frequency, and can lie far from the usual one, which rests on the sound waves.", "The dispersion's lines are in the reciprocal axes of the conventional cell, and run from Γ up to the wave that doubles the primitive cell. A point with * is interpolated, which is least sure for the lowest branches, and can make a real mode imaginary. At ζ = 0 the longitudinal modes have their shift for that direction.", "Wavevectors q are in the reciprocal axes of the conventional cell.", "The remaining notes are on the crystal's structure and ground state.", "A real form can lie above another if it is made at high pressure or temperature. DFT can also misrank two forms, as r²SCAN puts rutile above anatase, and hcp Co above bcc.", "r²SCAN+U can choose the wrong magnetic order, or give one to a crystal that really has none."], "caution": "The crystal's structure or ground state is in some doubt; see the notes after the results.", "values": {"has_imaginary_modes": false, "highest_frequency_cm-1": 593, "optical_frequencies_at_gamma_cm-1": [67, 76, 81, 88, 92, 92, 100, 103, 110, 115, 118, 125, 139, 146, 146, 154, 164, 167, 172, 177, 181, 182, 193, 199, 200, 214, 218, 225, 238, 242, 243, 260, 266, 268, 284, 290, 292, 298, 303, 313, 329, 332, 352, 356, 391, 394, 426, 436, 453, 473, 481, 498, 510, 517, 525, 557, 560], "highest_longitudinal_frequency_at_gamma_cm-1": 593, "frequencies_at_zone_boundary_cm-1": {"q = (1/2, 1/2, 0)": [52, 55, 58, 60, 79, 84, 88, 91, 94, 101, 108, 115, 119, 125, 127, 134, 141, 142, 150, 158, 164, 170, 174, 180, 188, 200, 203, 208, 212, 224, 225, 235, 241, 252, 258, 269, 275, 288, 292, 296, 299, 312, 316, 325, 336, 354, 360, 383, 394, 432, 445, 461, 475, 481, 502, 519, 523, 546, 555, 585], "q = (1/2, 1/2, 1/2)": [56, 60, 62, 70, 72, 82, 88, 91, 94, 101, 105, 110, 114, 128, 133, 137, 140, 148, 152, 156, 166, 168, 174, 177, 189, 196, 203, 208, 213, 226, 228, 235, 241, 251, 258, 265, 275, 280, 289, 297, 307, 310, 311, 326, 344, 355, 370, 378, 413, 425, 441, 464, 480, 492, 505, 508, 528, 541, 559, 561], "q = (1, 0, 1/2)": [57, 57, 65, 65, 71, 71, 81, 81, 98, 98, 114, 114, 120, 120, 128, 128, 145, 145, 149, 149, 170, 170, 185, 185, 195, 195, 202, 202, 214, 214, 235, 235, 249, 249, 264, 264, 268, 268, 286, 286, 310, 310, 321, 321, 346, 346, 374, 374, 419, 419, 459, 459, 481, 481, 509, 509, 534, 534, 564, 564], "q = (1, 0, 0)": [58, 58, 69, 75, 76, 79, 86, 89, 98, 100, 102, 118, 120, 127, 129, 134, 135, 138, 150, 161, 163, 172, 178, 183, 187, 190, 207, 210, 221, 222, 225, 232, 240, 252, 261, 262, 275, 282, 298, 301, 305, 305, 316, 319, 331, 343, 365, 383, 398, 433, 458, 463, 479, 491, 498, 510, 522, 524, 566, 581], "q = (0, 0, 1/2)": [62, 62, 69, 69, 81, 81, 89, 89, 100, 100, 111, 111, 113, 113, 129, 129, 142, 142, 153, 153, 166, 166, 182, 182, 185, 185, 206, 206, 217, 217, 238, 238, 249, 249, 256, 256, 285, 285, 293, 293, 305, 305, 323, 323, 345, 345, 378, 378, 419, 419, 442, 442, 491, 491, 512, 512, 532, 532, 558, 558]}, "dispersion_cm-1": {"(ζ, 0, 0)": {"ζ = 0": [0, 0, 0, 67, 76, 85, 92, 92, 96, 99, 106, 110, 118, 125, 137, 139, 146, 147, 154, 164, 168, 172, 177, 182, 187, 193, 199, 200, 214, 218, 226, 238, 242, 245, 260, 268, 272, 284, 292, 298, 298, 312, 314, 329, 334, 352, 358, 391, 394, 426, 439, 453, 473, 481, 510, 517, 524, 551, 560, 593], "ζ = 1/2*": [43, 44, 65, 73, 79, 80, 88, 90, 95, 99, 103, 115, 120, 126, 128, 137, 144, 145, 146, 161, 166, 168, 176, 183, 187, 190, 200, 203, 219, 227, 228, 234, 241, 248, 255, 267, 274, 282, 296, 300, 303, 304, 316, 324, 336, 350, 360, 386, 394, 431, 450, 455, 475, 483, 503, 517, 524, 541, 564, 588], "ζ = 1": [58, 58, 69, 75, 76, 79, 86, 89, 98, 100, 102, 118, 120, 127, 129, 134, 135, 138, 150, 161, 163, 172, 178, 183, 187, 190, 207, 210, 221, 222, 225, 232, 240, 252, 261, 262, 275, 282, 298, 301, 305, 305, 316, 319, 331, 343, 365, 383, 398, 433, 458, 463, 479, 491, 498, 510, 522, 524, 566, 581]}, "(0, ζ, 0)": {"ζ = 0": [0, 0, 0, 68, 78, 81, 88, 92, 94, 103, 107, 112, 115, 118, 125, 141, 146, 154, 154, 164, 167, 176, 181, 182, 190, 193, 199, 208, 214, 219, 225, 238, 243, 253, 262, 266, 283, 289, 290, 298, 303, 313, 322, 329, 332, 353, 356, 391, 395, 435, 436, 466, 473, 498, 507, 511, 525, 526, 557, 574], "ζ = 1/2*": [36, 42, 67, 70, 73, 82, 87, 88, 93, 101, 103, 112, 119, 123, 130, 136, 142, 145, 151, 162, 168, 175, 178, 180, 190, 195, 201, 205, 213, 221, 233, 234, 240, 256, 261, 265, 278, 288, 292, 297, 304, 312, 318, 321, 335, 348, 364, 382, 397, 431, 453, 463, 473, 499, 502, 510, 524, 524, 565, 574], "ζ = 1": [58, 58, 69, 75, 76, 79, 86, 89, 98, 100, 102, 118, 120, 127, 129, 134, 135, 138, 150, 161, 163, 172, 178, 183, 187, 190, 207, 210, 221, 222, 225, 232, 240, 252, 261, 262, 275, 282, 298, 301, 305, 305, 316, 319, 331, 343, 365, 383, 398, 433, 458, 463, 479, 491, 498, 510, 522, 524, 566, 581]}, "(0, 0, ζ)": {"ζ = 0": [0, 0, 0, 67, 76, 86, 92, 92, 99, 99, 110, 114, 116, 119, 125, 139, 146, 147, 154, 164, 169, 172, 177, 182, 183, 195, 200, 203, 214, 218, 227, 239, 242, 243, 260, 267, 268, 284, 292, 295, 298, 307, 326, 329, 352, 356, 375, 391, 394, 426, 436, 453, 481, 491, 510, 517, 524, 537, 560, 564], "ζ = 1/4*": [40, 44, 63, 71, 79, 84, 89, 89, 95, 102, 109, 111, 114, 126, 127, 132, 143, 147, 149, 156, 169, 171, 174, 180, 183, 191, 202, 206, 215, 219, 229, 239, 244, 253, 256, 266, 274, 285, 289, 294, 305, 306, 325, 327, 346, 352, 374, 387, 406, 424, 437, 449, 485, 493, 514, 515, 520, 540, 559, 561], "ζ = 1/2": [62, 62, 69, 69, 81, 81, 89, 89, 100, 100, 111, 111, 113, 113, 129, 129, 142, 142, 153, 153, 166, 166, 182, 182, 185, 185, 206, 206, 217, 217, 238, 238, 249, 249, 256, 256, 285, 285, 293, 293, 305, 305, 323, 323, 345, 345, 378, 378, 419, 419, 442, 442, 491, 491, 512, 512, 532, 532, 558, 558]}}, "density_of_states": {"bin_width_cm-1": 40, "percent_of_modes": [1, 8, 13, 12, 10, 10, 8, 9, 6, 4, 3, 4, 6, 4, 2]}, "mean_frequency_cm-1": 254, "mean_frequency_by_element_cm-1": {"Ba": 90, "Cu": 200, "Fe": 280, "F": 281}, "debye_temperature_of_the_mean_frequency_K": 487, "widest_gap_cm-1": 0, "zero_point_energy_meV_per_atom": 47.2, "vibrational_free_energy_meV_per_atom": {"50 K": 47, "100 K": 44, "200 K": 30, "298 K": 7, "600 K": -103, "1000 K": -308}, "vibrational_entropy_J_per_K_mol_atoms": {"50 K": 2.4, "100 K": 8.0, "200 K": 18.5, "298 K": 26.5, "600 K": 42.6, "1000 K": 55.0}, "isochoric_heat_capacity_J_per_K_mol_atoms": {"50 K": 4.9, "100 K": 11.4, "200 K": 18.6, "298 K": 21.5, "600 K": 24.0, "1000 K": 24.6}, "isochoric_specific_heat_at_298_K_J_per_g_K": 0.551, "mean_on_site_force_constant_N_per_m": {"Ba": 81, "Cu": 214, "Fe": 340, "F": 110}, "rms_displacement_along_one_axis_at_298_K_Å": {"Ba": 0.102, "Cu": 0.098, "Fe": 0.086, "F": 0.118}, "rms_displacement_along_one_axis_at_0_K_Å": {"Ba": 0.04, "Cu": 0.044, "Fe": 0.041, "F": 0.066}, "rms_displacement_by_axis_at_298_K_Å": {"Ba": {"a": 0.102, "b": 0.096, "c": 0.107}, "Cu": {"a": 0.086, "b": 0.1, "c": 0.105}, "Fe": {"a": 0.083, "b": 0.087, "c": 0.086}, "F": {"a": 0.117, "b": 0.117, "c": 0.123}}}, "structure": {"cell": {"a": 10.723, "b": 10.044, "c": 5.602, "beta": 119.07}, "sites": [["Ba", "4a", 0, 0.1831, 0], ["Cu", "4a", 0.1891, 0.4039, 0.6271], ["Fe", "4a", 0.3137, 0.1106, 0.8532], ["F", "4a", 0.0093, 0.3182, 0.5206], ["F", "4a", 0.1269, 0.4239, 0.2353], ["F", "4a", 0.1301, 0.046, 0.7508], ["F", "4a", 0.2638, 0.2764, 0.971], ["F", "4a", 0.266, 0.1976, 0.5172], ["F", "4a", 0.3718, 0.4586, 0.7259], ["F", "4a", 0.3728, 0.0463, 0.2291]], "relaxed_in": "r²SCAN+U (U = 2.5 eV on Fe)", "starting_structure": "a calculated one from the Open Quantum Materials Database"}, "ground_state": {"method": "r²SCAN+U", "program": "dft", "energy_above_hull_meV_per_atom": 11, "magnetic_order": "antiferromagnetic"}, "notes_on_the_results": {"notes": ["The zone's boundary is listed only where a wave doubles the cell. The softest mode there has 51% of its kinetic energy on Ba, 22% on F and 21% on Cu. Ba moves furthest.", "The spectrum has no gap wider than 6 cm⁻¹.", "The forces are those of its calculated antiferromagnetic order at 0 K.", "The remaining notes are on the crystal's structure and ground state.", "The crystal lies 11 meV per atom above another structure of this formula, one from the Materials Project in space group C2.", "The crystal has moments on Cu, which has no U, and in our tests on such compounds the gap in r²SCAN+U was typically a third of HSE06's."]}, "run_times": {"this_property": ["r²SCAN+U single point, 271 runs (spin-polarised): from 37 s (40 atoms, 64 k-points) to 4.5 min (80 atoms, 32 k-points) on 16 vCPUs, summing to 11 h.", "PBEsol+U single point, 3 runs (40 atoms, spin-polarised): from 17 s (20 k-points) to 48 s (84 k-points) on 16 vCPUs (AMD EPYC), summing to 83 s.", "PBEsol+U search for the lowest filling of the orbitals (40 atoms, 6 k-points, spin-polarised, light settings): 2.0 min on 4 vCPUs (AMD EPYC).", "PBEsol+U relaxation (40 atoms, 20 k-points, spin-polarised, 8 steps): 41 s on 16 vCPUs (AMD EPYC).", "PBEsol+U single point with band energies, 2 runs (40 atoms, 84 k-points, spin-polarised): 72 s (bands at 16 k-points) and 2.4 min (bands at 76 k-points) on 16 vCPUs (AMD EPYC).", "PBEsol+U DFPT permittivity and Born charges with their ground state (40 atoms, 36 k-points, further k-points of its own for the field's response, spin-polarised): 2.8 min on 16 vCPUs (Intel Xeon).", "phonopy, phonon spectrum and thermal properties from given force constants (20 atoms): 15 s on 4 vCPUs (Intel Xeon).", "phonopy, phonon density of states from given force constants (20 atoms): 6 s on 4 vCPUs (Intel Xeon).", "phonopy, phonon dispersion from given force constants (20 atoms): 2 s on 4 vCPUs (Intel Xeon).", "Together these used 173 vCPU-hours."]}}